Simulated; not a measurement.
{"formula": "Hf2NbSn", "space_group": "P4/mmm", "property": "plasma frequency and Fermi velocity", "method": {"name": "r²SCAN", "program": "The DFT code and BoltzTraP2 26.3.1", "known_error": "In our tests on 28 metals, its plasma frequencies missed the measured ones by 13% in the median and were mostly too high, most of all in the magnets Fe and FeSn, at 1.7 and 2.6 times the measured."}, "notes": ["BoltzTraP2 interpolated the bands from 220 irreducible k-points. The sums over the Fermi surface are at 300 K, without spin–orbit coupling. The plasma frequency is Drude's, unscreened. All electrons are taken to have one mean free path λ, which isn't calculated. Correlations that make electrons heavier are left out."], "values": {"plasma_frequency_eV": 3.87, "rms_fermi_velocity_1e5_m_per_s": 4.43, "resistivity_times_mean_free_path_1e-16_ohm_m2": 15.2, "lowest_plasma_frequency_eV": 3.81, "highest_plasma_frequency_eV": 3.9, "resistivity_times_mean_free_path_along_best_axis_1e-16_ohm_m2": 15.1, "resistivity_times_mean_free_path_along_worst_axis_1e-16_ohm_m2": 15.5}, "structure": {"cell": {"a": 3.603, "c": 6.39}, "sites": [["Hf", "2g", 0, 0, 0.2383], ["Nb", "1c", 0.5, 0.5, 0], ["Sn", "1d", 0.5, 0.5, 0.5]], "relaxed_in": "r²SCAN", "starting_structure": "a calculated one from the Open Quantum Materials Database"}, "ground_state": {"method": "r²SCAN", "program": "dft", "energy_above_hull_meV_per_atom": 6, "magnetic_order": "none"}, "notes_on_the_results": {"notes": ["The plasma frequency is 3.90 eV in the ab plane and 3.81 along c, with a root mean square of 3.87. On their own k-mesh, these sums have 0.61 states per eV and atom at the Fermi level.", "The resistivity times λ is 15.1 × 10⁻¹⁶ Ω m² in the ab plane and 15.5 along c, with a harmonic mean of 15.2."]}, "run_times": {"this_property": ["r²SCAN single point with band energies, 3 runs (4 atoms, 512 k-points): from 10 s (bands at 90 k-points) to 18 s (bands at 320 k-points) on 4 vCPUs (AMD EPYC), summing to 41 s.", "BoltzTraP2, band interpolation and Boltzmann transport, 2 runs (4 atoms, 5 bands): 4 s (90 irreducible k-points) and 4 s (220 irreducible k-points) on 4 vCPUs (AMD EPYC).", "Together these used 3.3 vCPU-minutes."]}}